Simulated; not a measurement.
{"formula": "TiSi2O6", "space_group": "Pbca", "property": "Bader charges", "method": {"name": "r²SCAN, with Bader's analysis of the density", "program": "our DFT code", "known_error": "In our tests on over 100 crystals, our DFT code's and VASP's mean charges of an element differed by 0.01 e in the median, and by about 0.3 e at most, in perchlorates, where our DFT code's match a calculation with all the electrons."}, "notes": ["Sites are numbered by element in the order of the structure's list, and are given only where an element's atoms differ by 0.05 e or more.", "A Bader charge is not an oxidation state: in a salt it's usually smaller, and in an alloy it also counts how the atoms share the space.", "Our own script averages the atoms' charges, and gives any maximum of the density on a bond between two like atoms of a non-metal or metalloid to those atoms.", "The remaining notes are on the crystal's structure and ground state.", "In a wide-gap oxide of Ti, V, Nb, Ta, Mo or W, the gap in r²SCAN is typically 0 to 15% below the measured edge of absorption, by our tests."], "structure": {"cell": {"a": 5.283, "b": 18.02, "c": 8.744}, "sites": [["Ti", "8c", 0.1063, 0.126, 0.1407], ["Si", "8c", 0.0595, 0.7251, 0.6655], ["Si", "8c", 0.2096, 0.0239, 0.8336], ["O", "8c", 0.0218, 0.6944, 0.4927], ["O", "8c", 0.0763, 0.6837, 0.1779], ["O", "8c", 0.0437, 0.5544, 0.747], ["O", "8c", 0.177, 0.1955, 0.7351], ["O", "8c", 0.2045, 0.5671, 0.3184], ["O", "8c", 0.2167, 0.0552, 0.0075]], "relaxed_in": "r²SCAN", "starting_structure": "a calculated one from the Materials Project"}, "values": {"mean_charges_e": {"Ti": 2.41, "Si": 3.35, "O": -1.52}, "charges_of_unlike_sites_e": {"O1": -1.41, "O2": -1.47, "O3": -1.67, "O4": -1.67, "O5": -1.47, "O6": -1.4}, "mean_basin_volumes_Å3": {"Ti": 7.0, "Si": 2.7, "O": 15.2}}, "ground_state": {"method": "r²SCAN", "program": "our DFT code", "energy_above_hull_meV_per_atom": 28, "magnetic_order": "none"}, "run_times": {"this_property": ["Our DFT code, r²SCAN single point with Bader charges (72 atoms, 48 k-points): 48 s on 16 vCPUs (AMD EPYC)."]}}